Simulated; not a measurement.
{"formula": "AgAuSn4", "space_group": "I-4m2", "property": "Mössbauer parameters", "of": {"nucleus": "197Au"}, "method": {"name": "r²SCAN", "program": "dft", "known_error": "Those of linear gold(I) were 11 to 38% too small, and those of square-planar gold(III) up to 1.9 mm/s off, most of all where the measured one is near zero."}, "notes": ["Spin–orbit coupling is left out, which can move the gradients at and beside Au and Sn. In our tests it moved some heavy elements' by next to nothing, and Bi's in Bi₂Se₃ by over half.", "The line was fitted to shifts from −1.47 to +2.45 mm/s, so one outside that range may be further off.", "The remaining notes are on the crystal's structure and ground state.", "r²SCAN puts grey tin, the reference for Sn, about 0.1 eV per atom too far below white tin, the metal (against the real difference in Mehl et al., arXiv:2010.07168). So a metal's formation energy can be about 0.1 eV too high for each Sn atom, as our fit to measured intermetallics also finds, with a wide scatter. That changes its energy above the hull only where elemental Sn is a competing phase."], "values": {"sites": {"Au": {"isomer_shift_mm_per_s": null, "quadrupole_splitting_mm_per_s": -0.78, "Vzz_1e21_V_per_m2": -7.37, "asymmetry": 0, "Vzz_axis": "along c (towards a neighbouring Sn)"}}}, "structure": {"cell": {"a": 5.713, "c": 8.906}, "sites": [["Ag", "2a", 0, 0, 0], ["Au", "2c", 0, 0.5, 0.25], ["Sn", "4e", 0, 0, 0.3157], ["Sn", "4f", 0, 0.5, 0.5634]], "relaxed_in": "r²SCAN", "starting_structure": "a calculated one from the Alexandria database"}, "ground_state": {"method": "r²SCAN", "program": "dft", "energy_above_hull_meV_per_atom": 152, "magnetic_order": "none"}, "notes_on_the_results": {"notes": ["The parameters are for atoms at rest. Velocities are for the γ ray of 77.3 keV. The splitting has the sign of eQVzz, for the ground level's tabulated quadrupole moment Q of +547 mb (Stone, IAEA, INDC(NDS)-0833, 2021).", "At Au the isomer shift comes out as +4.06 mm/s.", "By Löwdin's projections in the DFT code, Au's d orbitals hold 9.63 electrons, and dxy + dx²−y² − (dxz + dyz)/2 − dz² is +0.05, with z along the axis of Vzz. These counts move charge from anions to cations, so they compare only between sites with like neighbours, and to about 0.03 electron. A positive imbalance makes Vzz more positive, but uneven p orbitals, which aren't counted, often outweigh it.", "The isomer shift is against a source in Pt, from the density at the nucleus by a straight line that is fitted to the measured shifts of 12 sites. It misses those by nearly a fifth of their range, so the shift isn't given as a value."]}, "run_times": {"this_property": ["r²SCAN single point with electric field gradients (6 atoms, 2,800 k-points): 97 s on 4 vCPUs (Intel Xeon).", "r²SCAN single point with electric field gradients on a coarser k-mesh as a check (6 atoms, 11×11×11 k-mesh): 34 s on 4 vCPUs (Intel Xeon).", "r²SCAN single point (6 atoms, 600 k-points): 17 s on 4 vCPUs (AMD EPYC).", "Together these used 9.9 vCPU-minutes."]}}